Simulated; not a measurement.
{"formula": "ScNiRuSi2", "space_group": "I-4m2", "property": "Bader charges", "method": {"name": "r²SCAN, with Bader's analysis of the density", "program": "our DFT code", "known_error": "In our tests on over 100 crystals, our DFT code's and VASP's mean charges of an element differed by 0.01 e in the median, and by about 0.3 e at most, in perchlorates, where our DFT code's match a calculation with all the electrons."}, "notes": ["A Bader charge is not an oxidation state: in a salt it's usually smaller, and in an alloy it also counts how the atoms share the space.", "Our own script averages the atoms' charges, and gives any maximum of the density on a bond between two like atoms of a non-metal or metalloid to those atoms.", "Electrons between the atoms, as in an electride, count as an atom's unless the density has a maximum there."], "values": {"mean_charges_e": {"Sc": 1.64, "Ni": -0.46, "Ru": -1.42, "Si": 0.12}, "mean_basin_volumes_Å3": {"Sc": 11.2, "Ni": 13.4, "Ru": 19.8, "Si": 14.4}}, "structure": {"cell": {"a": 3.86, "c": 9.806}, "sites": [["Sc", "2a", 0, 0, 0], ["Ni", "2c", 0, 0.5, 0.25], ["Ru", "2d", 0, 0.5, 0.75], ["Si", "4e", 0, 0, 0.3798]], "relaxed_in": "r²SCAN", "starting_structure": "a calculated one from the Alexandria database"}, "ground_state": {"method": "r²SCAN", "program": "our DFT code", "energy_above_hull_meV_per_atom": 32, "magnetic_order": "none"}, "run_times": {"this_property": ["Our DFT code, r²SCAN single point with Bader charges (5 atoms, 1,200 k-points): 34 s on 4 vCPUs (AMD EPYC)."]}}